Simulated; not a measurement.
{"formula": "K3YPu2S6", "space_group": "C2/m", "property": "orbital make-up of the electronic states", "method": {"name": "r²SCAN+rVV10, with Löwdin's projections of the states", "program": "our DFT code", "known_error": "In our tests on 61 crystals, our DFT code and VASP agreed within 0.05 eV on a centre and 1 point on a share nine times in ten, but another choice of orbitals often changes a share by 10 to 60% of itself, and typically moves a centre by 0.1 eV, or by 0.3 for an early metal's d and 0.7 for a metal's p."}, "notes": ["Our DFT code projects the states on free atoms' orbitals, made orthogonal by Löwdin's method, and our own script averages over energy, so counts and shares are approximate.", "A shell's centre is the mean energy of the middle 80% of its filled states, over all its element's atoms, and its marks are the means around their 10% and 90% points. Its count includes its share of the bonds, so a formally empty shell has one too.", "Energies are from the valence-band top, and states are counted down to −12 eV, or −17 for K 3p, Y 4d, Pu 6d and S 3p. A shell may have gaps between its marks, so its centre is a mean and needn't be a level. Weight in a distant band can pull a mark far out, and the centre too.", "In reality the 5f states of Pu are much changed by spin–orbit coupling and by correlation, which are left out, so their figures are only a rough guide.", "The shares of the highest filled and the lowest empty state are means over any states that are degenerate with them. Those within 0.3 eV can differ, since a flatter band nearby can outweigh that state.", "The rest of the states lies in shells that aren't named, such as most elements' outer s, or in no orbital, as between the atoms. Most metals' empty p shells aren't projected on, so their neighbours' counts and shares take in part of that weight.", "The d shells of Y and Pu are wide enough to take in part of the neighbours' states, so their weight in the filled states can be too high.", "The remaining notes are on the crystal's structure and ground state.", "A partly filled 5f shell has several states in r²SCAN, and a calculation can end in one that is up to 0.1 eV per atom above the lowest, with another gap and another ranking of the magnetic orders.", "r²SCAN puts the filled 5f levels of plutonium too high and the empty ones too low, so the real gap may be much wider than r²SCAN's.", "With spin–orbit coupling a gap in r²SCAN+rVV10 is usually too narrow, so it needn't be nearer the real one than the gap without.", "r²SCAN+rVV10 can choose the wrong magnetic order, or give one to a crystal that really has none."], "caution": "The crystal's structure or ground state is in some doubt; see the notes after the results.", "values": {"filled_shells": {"K 3p": {"electrons_per_atom": 6.0, "centre_eV": -14.07, "lower_mark_eV": -14.2, "upper_mark_eV": -13.8}, "Y 4d": {"electrons_per_atom": 1.7, "centre_eV": null, "lower_mark_eV": null, "upper_mark_eV": -2.2}, "Pu 6d": {"electrons_per_atom": 2.0, "centre_eV": null, "lower_mark_eV": null, "upper_mark_eV": -2.5}, "Pu 5f": {"electrons_per_atom": 5.3, "centre_eV": -0.6, "lower_mark_eV": -2.1, "upper_mark_eV": 0.0}, "S 3p": {"electrons_per_atom": 4.8, "centre_eV": -2.78, "lower_mark_eV": -3.8, "upper_mark_eV": -2.0}}, "shares_within_0.3_eV_of_the_valence_band_top_percent": {"Pu 5f": 93, "S 3p": 5, "Pu 6d": 1, "Y 4d": 1, "the rest": 1}, "shares_within_0.3_eV_of_the_conduction_band_bottom_percent": {"Pu 5f": 87, "S 3p": 6, "Pu 6d": 2, "Y 4d": 2, "the rest": 2}, "shares_of_the_highest_filled_state_percent": {"Pu 5f": 98, "S 3p": 1}, "shares_of_the_lowest_empty_state_percent": {"Pu 5f": 88, "Pu 6d": 4, "Y 4d": 3, "S 3p": 3, "the rest": 2}}, "structure": {"cell": {"a": 7.105, "b": 12.308, "c": 7.614, "beta": 108.06}, "sites": [["K", "2a", 0, 0, 0], ["K", "4g", 0, 0.3327, 0], ["Y", "2d", 0, 0.5, 0.5], ["Pu", "4h", 0, 0.1666, 0.5], ["S", "4i", 0.2403, 0, 0.7057], ["S", "8j", 0.2327, 0.3359, 0.7056]], "relaxed_in": "r²SCAN+rVV10", "starting_structure": "a calculated one from the Alexandria database"}, "ground_state": {"method": "r²SCAN+rVV10", "program": "our DFT code", "energy_above_hull_meV_per_atom": 0, "magnetic_order": "antiferromagnetic"}, "notes_on_the_results": {"notes": ["Part of Y 4d lies far down, among the s bands, which pull its lower mark down to −11.9 eV, and can pull its centre too, which comes out at −3.91 eV, so neither is given as a value.", "Part of Pu 6d lies far down, among the s bands, which pull its lower mark down to −12.5 eV, and can pull its centre too, which comes out at −4.97 eV, so neither is given as a value.", "The highest energy at which K 3p holds most of the states is −13.92 eV, and the next band begins 0.75 eV above that.", "The remaining notes are on the crystal's structure and ground state.", "The ground state's moments on plutonium are the spins alone, without the orbital moments that spin–orbit coupling brings. The real moments on plutonium, and their order, may be quite different, or they may vanish.", "In its magnetic order, a distortion shifts atoms by up to 0.01 Å, which is averaged out in the structure that is given.", "The ground state's band edges weren't searched for again with spin–orbit coupling, so its gap with that may be too wide."]}, "run_times": {"this_property": ["Our DFT code, r²SCAN+rVV10 single point with density of states (48 atoms, 3×3×3 k-mesh, 144-point k-mesh for the density of states, spin-polarised): 25 min on 16 vCPUs (Intel Xeon)."]}}